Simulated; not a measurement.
{"series": "Binding of L, with a charge of −2, to give Al(III) with 3 × L, at a net charge of −3", "what_changes": "the ligand L", "about": "These values are gathered from the members' own records, and the series may have further members that aren't given here. A pair of members is compared in the methods that have both. The methods disagree on it if two put it in opposite orders, each by more than any stated margin, and it's otherwise too close to tell if one is within that margin. Signs are counted likewise. A percentage is null where the mean size is within the margin. Agreement between methods doesn't show that they're right.", "quantities": [{"quantity": "log₁₀ K of binding, with 12 outer waters", "methods_and_checks": ["Single points in def2-TZVPD and SMD water, with any CCSD(T) in a local approximation (DLPNO) and near its basis limit, on B3LYP-D4's structures and vibrations of the lowest forms that a learned potential proposed, at 25 °C. Any CCSD(T) has ωB97M-V's outer waters. All methods share their arrangements, which scatter by about 6 kJ/mol a solute, so small differences between members may be chance. Against 553 binding constants that were measured, or follow from measured constants, ωB97M-V's values with 12 outer waters were 2.5 powers of ten off on average (50% of their mean size), with a mean error of +1.8. The other methods' average misses were: PBE0-D3(BJ) 3.3, r²SCAN-D4 2.9, CCSD(T) 2.5 (on 131). Between like-charged cases that differ only in the ion or the ligand, the 2741 changes were off by 67% of their measured mean size, and 92% of the 1754 of a power of ten or more had the right sign. Within one oxidation state, the 2708 changes were off by 67% of their measured mean size, and 92% of the 1736 of a power of ten or more had the right sign. The check of ωB97M-V, whose marks were 2 powers of ten, 50% and 85%, was missed."], "members": [{"member": "catecholate, as C₆H₄O₂²⁻", "note": "[Al(C₆H₄O₂)₂(H₂O)₂]⁻ + C₆H₄O₂²⁻ ⇌ [Al(C₆H₄O₂)₃]³⁻ + 2 H₂O.", "ωB97M-V": 12.7, "PBE0-D3(BJ)": 10.9, "r²SCAN-D4": 9.5}, {"member": "malonate, as C₃H₂O₄²⁻", "note": "[Al(C₃H₂O₄)₂(H₂O)₂]⁻ + C₃H₂O₄²⁻ ⇌ [Al(C₃H₂O₄)₃]³⁻ + 2 H₂O.", "ωB97M-V": -1.8, "PBE0-D3(BJ)": -1.7, "r²SCAN-D4": -3.6}, {"member": "oxalate, as C₂O₄²⁻", "note": "[Al(C₂O₄)₂(H₂O)₂]⁻ + C₂O₄²⁻ ⇌ [Al(C₂O₄)₃]³⁻ + 2 H₂O.", "ωB97M-V": 3.5, "PBE0-D3(BJ)": 3.3, "r²SCAN-D4": 1.5}], "agreement": {"margin": 0.5, "all methods": {"on_each_member's_sign": {"agree": 3, "disagree": 0}, "on_each_pair's_order": {"agree": 3, "disagree": 0}}, "PBE0-D3(BJ) against ωB97M-V": {"on_each_member's_sign": {"agree": 3, "disagree": 0}, "on_each_pair's_order": {"agree": 3, "disagree": 0}, "mean_difference": -0.633, "mean_absolute_difference_as_percent_of_the_mean_size": 11.7, "mean_absolute_difference_in_changes_between_members_as_percent_of_their_mean_size": 13.1}, "r²SCAN-D4 against ωB97M-V": {"on_each_member's_sign": {"agree": 3, "disagree": 0}, "on_each_pair's_order": {"agree": 3, "disagree": 0}, "mean_difference": -2.33, "mean_absolute_difference_as_percent_of_the_mean_size": 38.9, "mean_absolute_difference_in_changes_between_members_as_percent_of_their_mean_size": 9.7}}}, {"quantity": "log₁₀ K of binding, with no outer waters", "methods_and_checks": ["Single points in def2-TZVPD and SMD water, with any CCSD(T) in a local approximation (DLPNO) and near its basis limit, on B3LYP-D4's structures and vibrations of the lowest forms that a learned potential proposed, at 25 °C. Each species' form was chosen by ωB97M-V, allowing for outer waters, and so needn't be its lowest without them, or in another method. Against 553 binding constants that were measured, or follow from measured constants, ωB97M-V's values with no outer waters were 9.3 powers of ten off on average (185% of their mean size), with a mean error of +9.3. The other methods' average misses were: PBE0-D3(BJ) 10.0, r²SCAN-D4 10.1, LC-ωPBE-D3(BJ) 10.4, CCSD(T) 9.1 (on 188). Between like-charged cases that differ only in the ion or the ligand, the 2741 changes were off by 121% of their measured mean size, and 93% of the 1754 of a power of ten or more had the right sign. Within one oxidation state, the 2708 changes were off by 120% of their measured mean size, and 93% of the 1736 of a power of ten or more had the right sign. The check of ωB97M-V, whose marks were 2 powers of ten, 50% and 85%, was missed."], "members": [{"member": "catecholate, as C₆H₄O₂²⁻", "note": "[Al(C₆H₄O₂)₂(H₂O)₂]⁻ + C₆H₄O₂²⁻ ⇌ [Al(C₆H₄O₂)₃]³⁻ + 2 H₂O.", "ωB97M-V": 21.3, "PBE0-D3(BJ)": 20.6, "r²SCAN-D4": 20.8, "LC-ωPBE-D3(BJ)": 21.5}, {"member": "malonate, as C₃H₂O₄²⁻", "note": "[Al(C₃H₂O₄)₂(H₂O)₂]⁻ + C₃H₂O₄²⁻ ⇌ [Al(C₃H₂O₄)₃]³⁻ + 2 H₂O.", "ωB97M-V": 12.7, "PBE0-D3(BJ)": 12.4, "r²SCAN-D4": 12.5, "LC-ωPBE-D3(BJ)": 12.9}, {"member": "oxalate, as C₂O₄²⁻", "note": "[Al(C₂O₄)₂(H₂O)₂]⁻ + C₂O₄²⁻ ⇌ [Al(C₂O₄)₃]³⁻ + 2 H₂O.", "ωB97M-V": 15.5, "PBE0-D3(BJ)": 14.9, "r²SCAN-D4": 14.9, "LC-ωPBE-D3(BJ)": 15.7}], "agreement": {"margin": 0.5, "all methods": {"on_each_member's_sign": {"agree": 3, "disagree": 0}, "on_each_pair's_order": {"agree": 3, "disagree": 0}}, "PBE0-D3(BJ) against ωB97M-V": {"on_each_member's_sign": {"agree": 3, "disagree": 0}, "on_each_pair's_order": {"agree": 3, "disagree": 0}, "mean_difference": -0.533, "mean_absolute_difference_as_percent_of_the_mean_size": 3.2, "mean_absolute_difference_in_changes_between_members_as_percent_of_their_mean_size": 4.7}, "r²SCAN-D4 against ωB97M-V": {"on_each_member's_sign": {"agree": 3, "disagree": 0}, "on_each_pair's_order": {"agree": 3, "disagree": 0}, "mean_difference": -0.433, "mean_absolute_difference_as_percent_of_the_mean_size": 2.6, "mean_absolute_difference_in_changes_between_members_as_percent_of_their_mean_size": 4.7}, "LC-ωPBE-D3(BJ) against ωB97M-V": {"on_each_member's_sign": {"agree": 3, "disagree": 0}, "on_each_pair's_order": {"agree": 3, "disagree": 0}, "mean_difference": 0.2, "mean_absolute_difference_as_percent_of_the_mean_size": 1.2, "mean_absolute_difference_in_changes_between_members_as_percent_of_their_mean_size": 0.0}}}, {"quantity": "the product's shortest bond from the centre to that ligand, in Å", "methods_and_checks": ["B3LYP-D4 in C-PCM water, with no outer waters. Each species' form was chosen by ωB97M-V, allowing for outer waters, and so needn't be its lowest without them, or in another method."], "members": [{"member": "catecholate, as C₆H₄O₂²⁻", "note": "In [Al(C₆H₄O₂)₃]³⁻.", "B3LYP-D4": 1.922}, {"member": "malonate, as C₃H₂O₄²⁻", "note": "In [Al(C₃H₂O₄)₃]³⁻.", "B3LYP-D4": 1.893}, {"member": "oxalate, as C₂O₄²⁻", "note": "In [Al(C₂O₄)₃]³⁻.", "B3LYP-D4": 1.905}]}]}